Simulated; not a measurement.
{"formula": "SrCrN3", "space_group": "Cmcm", "property": "electric field gradients and quadrupole couplings", "method": {"name": "r²SCAN", "program": "dft", "known_error": "In our tests on 74 crystals, none a known magnet or with a U, 83 quadrupole couplings lay typically 10% from the measured ones, but small ones can be far off, and in four salts with nearly degenerate d orbitals Fe's Mössbauer splittings were mostly 1.6 to 3 times too large."}, "notes": ["The gradients are for atoms at rest. Vzz is the tensor's principal value of largest size. A coupling is the size of eQVzz/h, for the isotope's tabulated quadrupole moment Q (Stone, IAEA, INDC(NDS)-0833, 2021). A site's number counts its element's sites in the structure's order.", "The gradients are those of the magnetic state, whose order, uneven filling of the orbitals or slight distortion can give a site a gradient or an asymmetry that the structure's symmetry forbids. Where it makes a site's atoms differ, the largest is given. An NQR line leaves out the hyperfine field of that order, which would split it.", "The remaining notes are on the crystal's structure and ground state.", "r²SCAN can give a metal moments that are too large, or that the real one lacks, and can choose the wrong order."], "caution": "Some of these results are doubtful; see the notes after them.", "structure": {"cell": {"a": 4.141, "b": 12.067, "c": 5.58}, "sites": [["Sr", "4c", 0, 0.3681, 0.25], ["Cr", "4c", 0, 0.0907, 0.25], ["N", "4a", 0, 0, 0], ["N", "8g", 0.1557, 0.6828, 0.25]], "relaxed_in": "r²SCAN", "starting_structure": "a calculated one from the Open Quantum Materials Database"}, "values": {"sites": {"Sr": {"Vzz_1e21_V_per_m2": 2.42, "asymmetry": 0.47, "isotope": "87Sr", "quadrupole_coupling_size_MHz": 17.9, "highest_NQR_line_MHz": 2.93}, "Cr": {"Vzz_1e21_V_per_m2": -2.33, "asymmetry": 0.18, "isotope": "53Cr", "quadrupole_coupling_size_MHz": 8.46, "highest_NQR_line_MHz": 4.25}, "N1": {"Vzz_1e21_V_per_m2": -2.95, "asymmetry": 0.1, "Vzz_axis": "towards a neighbouring Cr", "isotope": "14N", "quadrupole_coupling_size_MHz": 1.46, "highest_NQR_line_MHz": 1.13}, "N2": {"Vzz_1e21_V_per_m2": 3.39, "asymmetry": 0.91, "Vzz_axis": "towards a neighbouring N", "isotope": "14N", "quadrupole_coupling_size_MHz": 1.67, "highest_NQR_line_MHz": 1.64}}}, "ground_state": {"method": "r²SCAN", "program": "dft", "energy_above_hull_meV_per_atom": 123, "magnetic_order": "ferromagnetic", "kind_of_order_is_decided_in_this_method": false}, "notes_on_the_results": {"notes": ["By Löwdin's projections, N1's p orbital along the axis of Vzz holds 1.39 electrons, and the two across it 1.36 each on average; N2's p orbital along the axis of Vzz holds 1.16 electrons, and the two across it 1.37 each on average. These counts move charge from anions to cations, so they compare only between sites with like neighbours, and to about 0.03 electron. In our tests such counts followed large changes of a gradient, but not always those of about 10%.", "At Sr and Cr, a coarser mesh of k-points may change the gradient by up to a quarter, or by 0.04 × 10²¹ V/m² where it is small.", "Where the asymmetry is near 1, Vzz's sign and axis say little.", "The remaining notes are on the crystal's structure and ground state.", "The magnetic order is undecided, since the lowest states are too close to rank with confidence.", "The ground state's bands, in r²SCAN, touch or overlap only slightly, and that functional can close a real gap."]}, "run_times": {"this_property": ["r²SCAN single point with electric field gradients, 2 runs (10 atoms, spin-polarised): 44 s (1,344 k-points) and 79 s (3,000 k-points) on 16 vCPUs (AMD EPYC).", "r²SCAN single point (10 atoms, 768 k-points, spin-polarised): 34 s on 16 vCPUs (AMD EPYC).", "Together these used 42 vCPU-minutes."]}}